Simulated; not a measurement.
{"formula": "NiCo3O8", "space_group": "R-3m", "property": "one free layer's structure and bands, and the energy to peel it off the crystal", "method": {"name": "r²SCAN+U+rVV10 (U = 2.4 eV on Ni and 2.3 eV on Co), with HSE06 for the gap that is marked so", "program": "dft", "known_error": "Layers with moments or a Hubbard U are all but untested against measurement, and in our tests of r²SCAN+rVV10 on others its exfoliation energies lay within the wide scatter of measurements for three crystals and 35% under the one measurement for a fourth, the gaps of 11 monolayers were on average a fifth narrower than tunnelling spectra give on a substrate (which itself narrows them), and the ionisation energies of three dichalcogenides were within 0.15 eV of the usual values on a substrate, so that with the narrow gaps their affinities came out 0.4 to 0.6 eV too large, while wide-gap BN's ionisation energy was 1.5 eV too small. Those tests were all without HSE06."}, "notes": ["Here k is in the reciprocal vectors of the layer's cell.", "The layer's gap and levels depend on the Hubbard U, and on the program: in our tests on three such layers, two programs' gaps differed by 0.03 to 0.5 eV.", "The layer's values leave out spin–orbit coupling.", "The free layer keeps the order of spins that it has within the crystal, though the crystal as a whole is antiferromagnetic, and no other was tried.", "The crystal's spins or orbitals distort it. The bulk structure given here averages that out, but the layer keeps it, and its strain and contacts are counted from the distorted crystal.", "The shortest contact between the crystal's layers is O–O.", "The layer was relaxed with about 14 Å of vacuum between its images, keeping its symmetry, and wasn't tested for distortions or unstable vibrations. Its cell is converged to about 0.3% by its stress, with any steps made between relaxations in fixed cells.", "The space group and the ground state are the bulk crystal's, as are the sizes of the errors in the later notes, though their warnings about the method hold for the layer too.", "The remaining notes are on the crystal's structure and ground state.", "In our tests on oxides, the gap in r²SCAN with a U missed measured ones by 0.5 eV on average, and was about as often too wide as too narrow.", "r²SCAN+U+rVV10 can choose the wrong magnetic order, or give one to a crystal that really has none."], "caution": "Some of these results are doubtful; see the notes after them.", "values": {"exfoliation_energy_meV_per_Å2": 22.5, "exfoliation_energy_meV_per_atom": 51, "layer_band_gap_eV": 1.54, "layer_gap_is_direct": false, "layer_least_direct_gap_within_one_spin_eV": 1.92, "layer_valence_top_at": "a point near k = (0.63, −0.29)", "layer_conduction_bottom_at": "Γ", "layer_band_gap_hse06_eV": 2.46, "layer_ionisation_energy_eV": 8.75, "layer_electron_affinity_eV": 7.22, "layer_magnetic_order": "ferrimagnetic", "layer_net_moment_μB_per_formula_unit": 1.0, "layer_thickness_between_outermost_nuclei_Å": 1.87, "layer_strain_when_freed_percent": -0.2, "layer_spacing_in_the_crystal_Å": 4.37, "shortest_contact_between_layers_Å": 2.97}, "structure": {"free_layer": {"layer_group_in_its_standard_setting": "c2/m11", "cell": {"a": 5.57, "b": 5.593, "gamma": 119.87}, "columns": ["element", "x", "y", "height_Å", "moment_within_its_sphere_μB"], "atoms": [["Ni", 0.0, 0.0, 0.0, 0.01], ["Co", 0.0, 0.5, 0.0, 1.04], ["Co", 0.5, 0.0, 0.0, -1.01], ["Co", 0.5, 0.5, 0.0, 1.04], ["O", 0.8346, 0.6692, -0.937, -0.04], ["O", 0.3318, 0.1658, -0.936, -0.01], ["O", 0.8339, 0.1658, -0.936, -0.01], ["O", 0.3336, 0.6672, -0.93, -0.01], ["O", 0.6664, 0.3328, 0.93, -0.01], ["O", 0.1661, 0.8342, 0.936, -0.01], ["O", 0.6682, 0.8342, 0.936, -0.01], ["O", 0.1654, 0.3308, 0.937, -0.04]], "relaxed_in": "r²SCAN+U+rVV10 (U = 2.4 eV on Ni and 2.3 eV on Co)"}, "bulk_crystal": {"cell": {"a": 5.595, "c": 13.104}, "sites": [["Ni", "3a", 0, 0, 0], ["Co", "9e", 0.5, 0, 0], ["O", "6c", 0, 0, 0.2627], ["O", "18h", 0.1657, 0.8343, 0.0712]], "relaxed_in": "r²SCAN+U+rVV10 (U = 2.4 eV on Ni and 2.3 eV on Co)", "starting_structure": "a calculated one from the Materials Project"}}, "ground_state": {"method": "r²SCAN+U+rVV10", "program": "dft", "energy_above_hull_meV_per_atom": 189, "magnetic_order": "antiferromagnetic"}, "notes_on_the_results": {"notes": ["Where the edges lie is less sure than the gap, since other valleys may come close.", "In HSE06, by the DFT code, at the same positions and without spin–orbit coupling, the layer's gap is 2.46 eV. If this gap lies between the filled and the empty d levels of Ni, HSE06 may overstate it, since in pyrite it sets such levels over 1 eV farther apart than GW does (Zhang and Jiang, 2021, Front. Chem. 9, 747972). The crystal's gap in HSE06 is 2.16 eV.", "Its electrons with a Hubbard U keep the orbitals that they fill in the crystal.", "The remaining notes are on the crystal's structure and ground state.", "In its magnetic order, a distortion strains the crystal by up to 0.4%, which is averaged out in the structure that is given."]}, "run_times": {"this_property": ["r²SCAN+U+rVV10 single point, 6 runs (24 atoms, 4×4×4 k-mesh, spin-polarised): 16 to 33 s each on 16 vCPUs, summing to 2.5 min.", "r²SCAN+U+rVV10 single point, 2 runs (12 atoms, 16 k-points, spin-polarised, cell with vacuum): 31 to 32 s each on 4 vCPUs (AMD EPYC).", "r²SCAN+U+rVV10 relaxation in a fixed cell, 4 runs (12 atoms, 16 k-points, spin-polarised, cell with vacuum, 4 steps): 16 to 22 s each on 16 vCPUs, summing to 76 s.", "r²SCAN+U+rVV10 single point with band energies, 2 runs (12 atoms, 16 k-points, spin-polarised, cell with vacuum): 22 s (bands at 29 k-points) and 29 s (bands at 50 k-points) on 16 vCPUs (AMD EPYC).", "HSE06 single point with band energies, 2 runs (30 k-points, bands at 4 k-points, spin-polarised): 89 s (24 atoms) and 94 s (12 atoms, cell with vacuum) on 16 vCPUs (AMD EPYC).", "Together these used 2.1 vCPU-hours."]}}